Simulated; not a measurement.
{"material": "amorphous Sb₁₂In₁₁Te₇₇", "family": "selector and phase-change alloys", "design": {"base": "Te", "second": "Sb", "second_percent": 12, "third": "In", "third_percent": 11, "fourth": null, "fourth_percent": 0}, "nominal_atomic_percent": {"In": 11.0, "Sb": 12.0, "Te": 77.0}, "method": "One cell of this glass, which learned potentials quenched from the melt and DFT then relaxed. One cell's values scatter about the glass's. The melts were cooled under a load, which was chosen to bring six trial glasses near their measured densities. So fast a quench leaves more disorder than a real glass has, and the composition may really crystallise or unmix. VASP then calculated the cells in r²SCAN+rVV10 at one k-point, without spin. A cell counts as relaxed if no force is over 0.15 eV/Å. A learned potential proposes how the ions follow a strain or a field, and directions in which it slides are pinned. That can leave one cell's modulus a fifth too high. The moduli are Voigt's averages, an upper bound. Neighbours are counted within 0.4 Å of the sum of their covalent radii but not across four-membered rings, and their means are over the atoms. The mean bond length averages each kind of bond's median. The formation energy is from the elements' crystals and molecules, whose runs had their own cutoff and k-meshes, with no correction. The electrons' responses are plain r²SCAN's. The spectrum is of independent electrons on a finer mesh, with the empty bands raised by HSE06's shift. Tauc's line is fitted where α is 100,000 to 400,000 per cm. The index is at 1550 nm, from that spectrum alone. The index leaves out the defects' absorption, below the Tauc gap or under 0.25 eV in r²SCAN. A nearly gapless cell's index can be a fifth from the others'.", "check_against_measurements": {"summary": "Against measurements on chalcogenide films and glasses, this method's mean error, and its root-mean-square error in a change, were: density 3% low and 4% (32 cases, and 1 with no value); Young's modulus 14% low and 20% (32 cases); index 7% high and 11% (18 cases); dielectric constant κ 4% high and 24% (8 cases, and 2 with no value); Tauc gap 22% low and 29% (27 cases). Over amorphous materials of all sorts, they were 1% high and 2% for 50 bond lengths, and 1% high and 13% for 53 coordination numbers. Between like materials the Tauc gap did no better than predicting no change. There were too few cases to judge dielectric constant κ. No formation energy or thermal conductivity was compared.", "properties": {"density": {"bar": "met", "least_change_taken_as_resolved": "10%"}, "Young's modulus": {"bar": "missed, with an error in a change of 20%, against a bar of 13% and 44% for predicting no change", "least_change_taken_as_resolved": "22%"}, "refractive index": {"bar": "missed, with an error in a change of 11%, against a bar of 3.5% and 22% for predicting no change", "least_change_taken_as_resolved": "13%"}, "mean bond length": {"bar": "missed, with an error in a change of 2.7% among films, against a bar of 2% and 22% for predicting no change", "least_change_taken_as_resolved": "4%"}, "mean coordination number": {"bar": "missed, with an error in a change of 13% (15% among films), against a bar of 10% and 69% for predicting no change", "least_change_taken_as_resolved": "17%"}}, "failed": {"Tauc gap, between like materials": "an error in a change of 29%, against a bar of 9% and 24% for predicting no change"}}, "atoms_in_the_cell": {"In": 11, "Sb": 11, "Te": 75}, "density_g_per_cm3": 5.881, "youngs_modulus_gpa": 20.859, "mean_coordination": 2.825, "mean_bond_length_angstrom": 2.897, "formation_energy_ev_per_atom": -0.038, "bulk_modulus_gpa": 17.331, "shear_modulus_gpa": 8.027, "failures": [], "structure_from_the_learned_potential": {"cubic_cell_side_angstrom": 14.927, "positions_angstrom": {"In": [[13.997, 11.528, 5.356], [14.425, 13.132, 0.755], [3.235, 2.241, 4.82], [9.101, 6.483, 10.027], [14.455, 8.31, 7.197], [12.971, 1.407, 12.206], [4.046, 7.575, 14.915], [14.671, 3.675, 5.504], [2.262, 11.593, 13.135], [2.228, 11.069, 8.034], [7.352, 1.726, 2.826]], "Sb": [[10.698, 2.225, 4.98], [9.153, 5.527, 14.593], [6.474, 11.124, 3.479], [5.749, 4.622, 8.934], [6.184, 12.889, 9.606], [10.725, 12.455, 0.064], [14.619, 8.566, 1.019], [2.264, 0.339, 9.852], [10.668, 9.239, 2.491], [11.021, 2.676, 9.119], [12.622, 5.209, 12.26]], "Te": [[13.36, 11.414, 9.346], [6.627, 4.105, 14.251], [12.397, 9.006, 11.48], [3.871, 2.322, 0.935], [12.136, 9.933, 7.052], [10.632, 3.347, 0.821], [5.577, 4.891, 2.036], [3.344, 13.963, 14.266], [0.495, 6.958, 13.412], [5.877, 9.941, 11.841], [0.911, 0.428, 14.274], [2.141, 2.972, 8.516], [11.958, 6.927, 9.668], [6.529, 6.122, 11.289], [12.567, 5.25, 2.266], [11.781, 4.191, 6.73], [3.172, 12.408, 10.497], [1.264, 9.773, 5.529], [2.997, 4.454, 10.88], [6.632, 14.158, 12.09], [5.669, 8.127, 9.137], [10.226, 0.955, 12.118], [2.796, 6.063, 6.301], [13.09, 2.591, 3.355], [2.009, 4.666, 3.888], [3.497, 13.413, 6.159], [11.266, 13.914, 6.684], [3.83, 1.845, 11.817], [10.763, 13.129, 12.27], [7.356, 1.459, 14.906], [13.804, 3.458, 10.394], [14.533, 10.969, 13.856], [9.985, 9.135, 12.852], [7.599, 7.088, 2.177], [5.023, 10.404, 7.447], [8.847, 13.816, 8.827], [5.546, 5.688, 5.066], [11.365, 7.67, 4.781], [2.659, 8.65, 2.228], [6.16, 13.49, 5.078], [13.27, 3.224, 14.341], [2.374, 5.358, 14.653], [4.753, 0.496, 2.969], [8.832, 10.87, 10.857], [8.496, 9.113, 8.714], [0.143, 13.054, 7.826], [6.164, 11.974, 13.806], [1.031, 1.228, 6.214], [0.151, 5.631, 7.588], [3.148, 11.353, 1.475], [6.793, 8.304, 14.731], [12.682, 0.441, 8.582], [14.219, 7.082, 3.705], [9.029, 14.418, 3.588], [6.362, 2.025, 10.144], [2.804, 7.198, 9.343], [1.299, 2.017, 1.917], [0.657, 9.192, 9.726], [13.094, 10.688, 2.581], [1.309, 12.839, 2.907], [11.807, 7.608, 0.363], [5.7, 3.08, 5.976], [14.819, 14.294, 11.641], [8.378, 4.966, 7.755], [12.891, 13.938, 4.424], [8.515, 1.532, 7.939], [8.529, 8.042, 5.581], [4.824, 9.316, 4.904], [8.857, 10.745, 4.997], [8.157, 13.309, 1.108], [9.87, 4.288, 12.023], [12.125, 14.704, 0.852], [4.869, 0.174, 8.142], [3.257, 8.986, 12.562], [8.981, 3.928, 3.518]]}}, "structure_relaxed_by_dft": {"cubic_cell_side_angstrom": 15.091, "positions_angstrom": {"In": [[14.066, 11.67, 5.452], [14.625, 13.421, 0.664], [3.112, 2.19, 4.661], [9.114, 6.564, 10.065], [14.634, 8.449, 7.326], [13.13, 1.533, 12.37], [4.233, 7.525, 0.203], [14.786, 3.761, 5.646], [2.232, 11.637, 13.261], [2.278, 11.157, 8.087], [7.612, 1.526, 2.763]], "Sb": [[10.889, 2.186, 4.968], [9.361, 5.656, 14.808], [6.397, 11.104, 3.474], [5.749, 4.564, 9.108], [6.058, 12.907, 9.8], [10.98, 12.622, 14.944], [14.684, 8.973, 1.178], [2.267, 0.387, 9.832], [10.676, 9.265, 2.601], [11.089, 2.595, 9.248], [12.76, 5.378, 12.266]], "Te": [[13.521, 11.545, 9.474], [6.857, 4.206, 14.517], [12.514, 9.105, 11.554], [4.063, 2.406, 0.933], [12.271, 10.052, 7.222], [10.927, 3.438, 0.776], [5.755, 5.099, 2.24], [3.446, 13.961, 14.407], [0.618, 7.305, 13.808], [5.881, 10.095, 12.028], [1.068, 0.416, 14.39], [2.125, 3.026, 8.666], [12.049, 7.013, 9.758], [6.537, 6.168, 11.367], [12.781, 5.399, 2.334], [11.889, 4.092, 6.804], [3.1, 12.506, 10.633], [1.206, 9.899, 5.561], [3.065, 4.353, 11.143], [6.812, 14.293, 12.174], [5.629, 8.253, 9.344], [10.361, 1.044, 12.208], [2.781, 6.177, 6.388], [13.271, 2.716, 3.373], [1.939, 4.806, 4.016], [3.465, 13.606, 6.108], [11.498, 14.134, 6.849], [3.928, 1.781, 11.881], [10.846, 13.394, 12.24], [7.527, 1.567, 14.993], [13.911, 3.549, 10.459], [14.606, 11.191, 13.978], [10.029, 9.397, 12.766], [7.762, 7.217, 2.226], [5.118, 10.59, 7.607], [8.624, 13.723, 8.473], [5.536, 5.685, 5.146], [11.529, 7.807, 4.944], [2.943, 8.747, 2.431], [6.142, 13.546, 5.004], [13.467, 3.373, 14.486], [2.348, 5.475, 14.901], [4.968, 0.417, 2.897], [9.069, 11.045, 10.727], [8.541, 9.144, 8.721], [0.138, 13.142, 7.93], [6.232, 12.207, 13.949], [1.005, 1.33, 6.39], [0.189, 5.766, 7.721], [3.134, 11.428, 1.442], [6.972, 8.25, 14.827], [12.907, 0.483, 8.758], [14.314, 7.296, 3.843], [9.149, 14.336, 3.603], [6.407, 1.929, 10.207], [2.826, 7.293, 9.466], [1.545, 1.973, 1.998], [0.717, 9.288, 9.846], [12.884, 10.992, 2.707], [1.206, 12.843, 2.875], [12.109, 7.849, 0.457], [5.577, 3.029, 5.936], [14.983, 14.575, 11.849], [8.389, 4.895, 7.874], [13.134, 14.223, 4.616], [8.601, 1.457, 8.054], [8.576, 7.976, 5.631], [4.726, 9.448, 5.004], [8.788, 10.683, 5.006], [8.4, 13.21, 1.102], [10.014, 4.507, 12.161], [12.261, 14.903, 0.793], [4.861, 0.022, 8.152], [3.333, 9.03, 12.917], [9.083, 3.823, 3.545]]}}, "run_times": ["melt and quench on a learned NEP in LAMMPS, and an anneal on PET-MAD-S 1.6, 6 runs (97 to 103 atoms): 614 to 855 s each on 4 vCPUs (Intel Xeon).", "r²SCAN+rVV10 relaxation in VASP, 6 runs (97 to 103 atoms): 753 to 1,938 s each on 16 vCPUs (AMD EPYC, Intel Xeon).", "r²SCAN response to a field in VASP (97 atoms): 4,180 s on 16 vCPUs (Intel Xeon).", "r²SCAN+rVV10 force constants in VASP (97 atoms): 713 s on 16 vCPUs (AMD EPYC).", "r²SCAN+rVV10 elastic constants in VASP, 6 runs (97 to 103 atoms): 890 to 4,212 s each on 16 vCPUs (AMD EPYC, Intel Xeon).", "HSE06 levels in VASP, 4 runs (97 to 103 atoms): 202 to 283 s each on 16 vCPUs (AMD EPYC, Intel Xeon).", "r²SCAN optical spectrum in VASP, 4 runs (97 to 103 atoms): 425 to 540 s each on 16 vCPUs (Intel Xeon).", "r²SCAN response to a field in VASP, with no result, 3 runs: 68 to 160 s each on 16 vCPUs (AMD EPYC, Intel Xeon)."]}